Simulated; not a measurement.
{"formula": "Ca3N2", "space_group": "R-3c", "property": "large polarons", "method": {"name": "r²SCAN, by Fröhlich's model and Feynman's solution of it, from the band masses, the Born charges and the vibrations at Γ", "program": "dft", "known_error": "In our tests on six simple semiconductors and halides, the electrons' coupling lay within 20% of the value that follows from measurements in five (listed by Devreese, arXiv:cond-mat/0004497) and was half of it in CuCl (whose measured phonon we took from memory), and holes, edges of d or f bands and compounds of Pb, Bi or Po weren't tested."}, "notes": ["Masses are in electron masses, at the polar phonons' energy from each band edge, and α is the Fröhlich coupling. The model leaves out short-range forces, which can trap a carrier whatever its α.", "Here k is in the reciprocal vectors of the cell that is given.", "The remaining notes are on the crystal's structure and ground state.", "A real form can lie above another if it is made at high pressure or temperature. DFT can also misrank two forms, as r²SCAN puts rutile above anatase, and hcp Co above bcc.", "The gap in r²SCAN is typically 20 to 30% too narrow, by our tests."], "caution": "Some of these results are doubtful; see the notes after them.", "structure": {"cell": {"a": 6.162, "c": 16.507}, "sites": [["Ca", "18e", 0.2991, 0, 0.25], ["N", "12c", 0, 0, 0.1461]], "relaxed_in": "r²SCAN", "starting_structure": "a calculated one from the Materials Project"}, "values": {"electron_frohlich_coupling": 0.835, "electron_polaron_binding_meV": 52, "electron_polaron_mass_m_e": 0.36, "hole_frohlich_coupling": 2.55, "hole_polaron_binding_meV": 160, "hole_polaron_mass_m_e": 5.0, "mean_longitudinal_polar_phonon_meV": 61}, "ground_state": {"method": "r²SCAN", "program": "dft", "energy_above_hull_meV_per_atom": 17, "magnetic_order": "none"}, "notes_on_the_results": {"notes": ["ε∞ is 6.00 and ε₀ is 15.5, and 1/ε∞ − 1/ε₀, as a mean over directions, is 0.101. The longitudinal polar modes that screen most lie at about 62 meV.", "Electrons, at Γ: the conductivity mass is 0.31, and α uses ⟨√m⟩² = 0.30. Summed over the polar modes, α is 0.84, and with a mean phonon of 61 meV the length √(ħ/2mω) is 14.4 Å. The polaron is bound by 51.6 meV, and its mass is 0.36.", "Holes, at the zone-boundary point k = (0, 0.5, 1): the conductivity mass is 2.4, and α uses ⟨√m⟩² = 2.8. Summed over the polar modes, α is 2.55, and with a mean phonon of 61 meV the length √(ħ/2mω) is 4.7 Å. The polaron is bound by 160 meV, and its mass is 5.0. With the band's anisotropy, the coupling adds to the polaron's mass, to first order, as α = 3.52 would in a round band. By direction and band, the masses run from about 0.92 to 17 or more, so one mass stands for them only roughly. So heavy a carrier, with so short a length, may really be a small polaron, which this model doesn't describe. Many carriers would lie further from the edge than the band was followed, so the conductivity mass and the polaron's mass are rough. The band is no ellipsoid, and by a rough estimate its warping could change the polaron's mass by a tenth to a fifth.", "Each band within 0.12 eV of an edge is calculated out to 0.4 Å⁻¹ from it, and interpolated smoothly between the calculated directions. The conductivity mass is from the carriers' mean squared speed in those bands, by Boltzmann's weights. Their kT is set to two fifths of the phonons' energy, so that a parabolic band's current would be carried at that energy.", "For the coupling and the range of masses, a band is taken as a parabola in each direction, which understates α and the polaron's mass where it flattens further out. Where it doesn't reach the phonons' energy, the parabola is fitted where it comes nearest to that, and is rough. In the coupling, a split-off band counts by its Boltzmann factor at 300 K, or is left out if it's over 0.04 eV away and flat in some direction. A polaron's mass is the conductivity mass times the factor that Feynman's whole solution gives for the ellipsoid that best fits its band.", "With so narrow a calculated gap, ε∞ and a light band's mass can be far off, and the polarons' values with them.", "The remaining notes are on the crystal's structure and ground state.", "The crystal lies 17 meV per atom above another structure of this formula, one from the Materials Project in space group Ia-3."]}, "run_times": {"this_property": ["r²SCAN DFPT Γ-point phonons, permittivity and Born charges with their ground state (10 atoms, 5×5×5 k-mesh, further k-points of its own for the field's response): 27 s on 16 vCPUs (AMD EPYC).", "r²SCAN single point with band energies, 2 runs (10 atoms, 4×4×4 k-mesh): 14 s (bands at 56 k-points) and 15 s (bands at 98 k-points) on 4 vCPUs (AMD EPYC).", "r²SCAN single point with band energies (10 atoms, 4×4×4 k-mesh, bands at 169 k-points): 17 s on 4 vCPUs (Intel Xeon).", "Together these used 10 vCPU-minutes."]}}